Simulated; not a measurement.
{"subject": "Diffusion of one Pd adatom on bare WC(0001), ending in W", "series": ["Adatoms on bare WC(0001), ending in W, in which the adatom changes", "Pd adatoms on bare faces of compounds and semiconductors, in which the substrate changes"], "substrate": "The cell has W₄₈C₃₆ and one adatom, in 10.07 × 10.07 Å at 120°, and is 24.0 Å high. The slab was cut from the bulk crystal, with 7 atomic layers, and W outermost on both sides. The lowest 3 are held at the bulk's places. Its lattice constants are r²SCAN+rVV10's. The clean slab was relaxed in each semilocal method, also from one random shake, which found nothing lower by over 0.02 eV.", "method": {"r²SCAN+rVV10": "Plane-wave PAW in our DFT code, with a cutoff of 450 eV (the middle of a smooth one), 3 × 3 k-points centred on Γ, Gaussian smearing of 0.15 eV extrapolated to zero, and a dipole correction. Sites and saddles were run without spin, unless a test of each found a lower magnetic state. Each site and saddle is converged to 0.03 eV/Å on DFT's own forces, and each saddle's DFT curvature along its path is negative or nearly zero, unless a doubt says otherwise. Forces had an SCF tolerance of 1e-6 eV an atom, which is looser than the default. Each energy had the default, and the program's search for lower electronic states.", "rev-vdW-DF2": "Converged in the same way in the same cell, with a cutoff of 420 eV. Its points began at r²SCAN+rVV10's, and it had no search of its own for other sites or paths.", "RPBE": "Converged in the same way in the same cell, with a cutoff of 420 eV. Its points began at r²SCAN+rVV10's, and it had no search of its own for other sites or paths.", "search": "The learned potential PET-MAD-S v1.6.0, corrected to this case's 13 r²SCAN+rVV10 points, proposed the structures. From 6 unlike places it found 2 sites and traced 2 paths between sites. Exchange with the surface's atoms isn't covered. Every energy here is DFT's, but which sites a saddle joins, and the stability of each point in other directions, rest on that corrected potential.", "left_out": "The energies have no zero-point or thermal part, and no spin–orbit coupling. The cell is neutral, and the surface has no defects but those named."}, "known_errors": ["Against 87 measured barriers on flat faces, mostly of metals, r²SCAN+rVV10's median error is 26% (0.08 eV), more often too high than too low, which misses our mark of 20%. Between cases that share an adatom or a substrate and differ by over 0.1 eV, it has the right order in 169 of 186 pairs, with a mean error of 47% of the mean difference. The measurements have errors too, and those of different laboratories sometimes differ severalfold. Only 9 of them aren't on metals (Ge(001), Si(001), TiO2(110), graphene), and there the median error is 31% (0.09 eV), or 26% in PBEsol.", "Against 26 measured adsorption energies of metal atoms, nearly all on metals, r²SCAN+rVV10's median error is 26% (0.53 eV; always guessing the measured median gives 15%), and it binds too strongly in 21. That misses our mark of 10%.", "A harder search from other starts, begun on another potential, was made for 19 random cases of this sort (4 slower ones, on the less symmetric faces above all, had not ended, and may do worse). It changed 1 of 18 barriers by over 0.03 eV (+0.12 eV), and 3 more had a value in only one of the searches. Rearranged structures are only met by chance, and it met one over 0.1 eV below the usual search's lowest in 4 of those cases. In one its lowest site was 0.1 eV (3%) lower.", "Thicker or wider slabs of this sort weren't tried with an adatom."], "meanings": "An adsorption energy is from the clean slab and the free atom, and is negative where the atom binds. A barrier for hopping is the highest saddle on the lowest route that was found from the adatom's lowest site to a copy of it, less that site's energy. A structure counts as rearranged, and not as a site, if an atom of the slab has left its place, or if the adatom lies over 2 Å below where it would touch the slab from above (by covalent radii).", "energies_eV": {"barrier for hopping, in the easiest direction": {"r²SCAN+rVV10": 0.52, "rev-vdW-DF2": 0.481, "RPBE": 0.436}, "adsorption energy": {"r²SCAN+rVV10": -4.864, "rev-vdW-DF2": -4.565, "RPBE": -3.788}}, "agreement_between_methods": ["The barrier for hopping spans 0.084 eV among these 3 methods, or 18% of their mean size.", "The adsorption energy spans 1.076 eV among these 3 methods, or 24% of their mean size.", "They agree on the sign of each energy that more than one of them gives."], "second_code": "r²SCAN+rVV10 single points in VASP, on our DFT code's structures in that functional, at 600 eV and with its own PAW datasets, put the barrier for hopping in the easiest direction at 0.519 eV. That is -0.001 eV (-0%) from our DFT code's, and VASP's largest force on a free atom is 0.03 eV/Å.", "rates_per_second": {"about": "At 25, 100, 250 and 400 °C, for crossing one copy of that saddle from the site that its barrier counts from, by transition-state theory with no tunnelling or recrossing. Every method takes r²SCAN+rVV10's prefactors, which treat the adatom alone, on a held slab, as a quantum harmonic oscillator. The prefactors haven't been checked against measurements, and an error of 0.1 eV in a barrier changes a rate 49-fold at 25 °C and 5.6-fold at 400 °C.", "hopping, in the easiest direction": {"prefactor": "3.0e12, 3.0e12, 3.0e12, 3.0e12 (from vibrations of 2.6, 2.6 and 5.5 THz at the site, and 2.4 and 5.2 THz across the saddle)", "r²SCAN+rVV10": "4.8e3, 2.8e5, 2.9e7, 3.8e8", "rev-vdW-DF2": "2.2e4, 9.5e5, 6.9e7, 7.4e8", "RPBE": "1.3e5, 3.8e6, 1.9e8, 1.6e9", "fastest_over_slowest": "26, 14, 6.4, 4.3"}}, "routes_in_r²SCAN+rVV10": {"barrier for hopping, in the easiest direction": "Routes of this height span the whole plane. On the corrected potential one of them has 2 moves, of 1.7 and 1.7 Å, and advances by (-2.5, -1.5) Å."}, "sites_and_saddles_in_r²SCAN+rVV10": {"lowest site": {"nearest_neighbours_A": "3 W at 2.60", "height_over_the_clean_slab's_outermost_atom_A": 1.96, "most_displaced_atom_of_the_slab": "W, by 0.05 Å", "adatom's_Bader_charge_e": -0.53, "adatom's_Hirshfeld_moment_muB": 0.0, "change_in_the_work_function_eV": -0.54, "atoms_around_the_adatom_A": "Pd 0.00 0.00 0.00; W 0.86 1.49 -1.94; W -1.72 0.00 -1.94; W 0.86 -1.49 -1.94; C 0.00 0.00 -3.29; W -1.69 2.92 -1.96; W 3.37 0.00 -1.96; W -1.69 -2.92 -1.96"}, "saddle of the hop": {"energy_over_the_lowest_site_eV": 0.52, "nearest_neighbours_A": "2 W at 2.55, 1 W at 2.87", "height_over_the_clean_slab's_outermost_atom_A": 2.04, "most_displaced_atom_of_the_slab": "W, by 0.05 Å", "adatom's_Bader_charge_e": -0.52, "adatom's_Hirshfeld_moment_muB": 0.0, "change_in_the_work_function_eV": -0.49, "adatom's_rough_share_of_the_motion_along_the_path": 0.98, "atoms_around_the_adatom_A": "Pd 0.00 0.00 0.00; W -0.46 1.50 -2.02; W -0.46 -1.50 -2.02; W 2.05 0.00 -2.00; C -1.30 0.00 -3.36; W -3.00 0.00 -2.02; C 1.21 -1.46 -3.38; C 1.21 1.45 -3.38; W 2.06 2.92 -2.04; W 2.06 -2.92 -2.04"}, "other site 1": {"energy_over_the_lowest_site_eV": 0.507, "nearest_neighbours_A": "1 W at 2.62, 2 W at 2.63", "height_over_the_clean_slab's_outermost_atom_A": 2.03, "most_displaced_atom_of_the_slab": "W, by 0.04 Å", "adatom's_Bader_charge_e": -0.54, "adatom's_Hirshfeld_moment_muB": 0.0, "change_in_the_work_function_eV": -0.47, "atoms_around_the_adatom_A": "Pd 0.00 0.00 0.00; W -0.85 1.47 -2.00; W 1.70 0.00 -2.00; W -0.85 -1.48 -2.00; C 0.84 1.45 -3.36; C -1.68 0.00 -3.36; C 0.84 -1.45 -3.36; W 1.69 2.92 -2.03; W -3.37 0.00 -2.03; W 1.69 -2.92 -2.03"}}, "clean_surface": {"work_function_eV": {"r²SCAN+rVV10": 5.18, "rev-vdW-DF2": 5.11, "RPBE": 4.81}, "top_layer's_d_band_centre_from_the_Fermi_level_eV": {"r²SCAN+rVV10": {"W": 0.45}}}, "free_atom": {"moment_muB": {"r²SCAN+rVV10": 0.0, "rev-vdW-DF2": 0.0, "RPBE": 0.0}}, "run_times": ["r²SCAN+rVV10 relaxation of a clean slab in our DFT code (84 atoms): 477 s on 16 vCPUs (Intel Xeon).", "search for sites and paths on the learned potential PET-MAD-S v1.6.0 (85 atoms): 83 s on 8 vCPUs (Intel Xeon).", "r²SCAN+rVV10 single points that steer the search in our DFT code, 3 runs (85 atoms): 14 to 16 s each on one H100.", "search for sites and paths on the learned potential PET-MAD-S v1.6.0, corrected to the DFT points so far, 2 runs (85 atoms): 131 to 144 s each on 8 vCPUs (AMD EPYC, Intel Xeon).", "r²SCAN+rVV10 points that settle a minimum, and its search for lower states, in our DFT code, 2 runs (85 atoms): 45 to 56 s each on one H100.", "r²SCAN+rVV10 points that settle a saddle, and its search for lower states, in our DFT code (85 atoms): 46 s on one H100.", "r²SCAN+rVV10 single point of a clean slab, with the search for lower states, in our DFT code (84 atoms): 567 s on 16 vCPUs (AMD EPYC).", "r²SCAN+rVV10 states of a free atom in our DFT code (1 atoms): 108 s on 8 vCPUs (AMD EPYC).", "r²SCAN+rVV10 single points for the adatom's vibrations in our DFT code, 2 runs (85 atoms): 20 to 43 s each on one H100.", "rev-vdW-DF2 relaxation of a clean slab in our DFT code, 2 runs (84 atoms): 36 to 369 s each on 16 vCPUs (AMD EPYC).", "rev-vdW-DF2 single point of a clean slab, with the search for lower states, in our DFT code (84 atoms): 295 s on 16 vCPUs (AMD EPYC).", "rev-vdW-DF2 states of a free atom in our DFT code (1 atoms): 28 s on 8 vCPUs (AMD EPYC).", "rev-vdW-DF2 points that settle a minimum, and its search for lower states, in our DFT code (85 atoms): 30 s on one H100.", "rev-vdW-DF2 points that settle a saddle, and its search for lower states, in our DFT code (85 atoms): 38 s on one H100.", "RPBE relaxation of a clean slab in our DFT code, 2 runs (84 atoms): 22 to 275 s each on 16 vCPUs (AMD EPYC).", "RPBE single point of a clean slab, with the search for lower states, in our DFT code (84 atoms): 259 s on 16 vCPUs (AMD EPYC).", "RPBE states of a free atom in our DFT code (1 atoms): 18 s on 8 vCPUs (AMD EPYC).", "RPBE points that settle a minimum, and its search for lower states, in our DFT code (85 atoms): 33 s on one H100.", "RPBE points that settle a saddle, and its search for lower states, in our DFT code (85 atoms): 38 s on one H100."]}